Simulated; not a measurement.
{"formula": "Sr2Pt4Sb3As", "space_group": "P-4m2", "property": "relaxed structure and formation energy", "method": {"name": "r²SCAN", "program": "our DFT code", "known_error": "On compounds other than oxides and halides in our tests, it missed measured formation enthalpies by 0.06 eV per atom and volumes by 1.6% on average. Its competing phases and elements may have used any of our builds. Put on one zero, their energies agreed within 0.13 meV per atom in nine of ten, but about one magnetic run in fifty ended in another state."}, "notes": ["A learned potential took the relaxation's first steps, and DFT finished it. No distortion of lower symmetry was looked for, except any that an order of spins or orbitals brings, so the crystal may be unstable against one.", "The values with spin–orbit coupling rest on a further run, with no atom moved. All the others leave it out. In our tests on six compounds, our DFT code and VASP differed by 0.01 eV per atom on average in the coupling's effect on the formation energy.", "The hull is built from a list of measured and predicted phases of these elements, in the same method. Most of those were relaxed by a learned potential and then loosely by DFT, which in a few left the potential's cell as it was.", "In our tests the cohesive energies of 22 transition metals missed by 0.4 eV per atom on average, and a compound carries its elements' errors in proportion.", "The states at the Fermi level are averaged over about 0.1 eV.", "A label such as Pt1 counts that element's sites, in the structure's order.", "Our list of phases has no other structure of this formula, so none was compared."], "values": {"formation_energy_eV_per_atom": -0.847, "energy_above_hull_meV_per_atom": 26, "cohesive_energy_eV_per_atom": 4.53, "band_gap_eV": 0.0, "states_at_fermi_level_per_eV_per_atom": 0.47, "unenhanced_sommerfeld_coefficient_mJ_per_K2_per_mol_of_atoms": 1.11, "density_g_per_cm3": 10.25, "volume_Å3_per_atom": 22.61, "magnetic_order": "none", "formation_energy_with_spin_orbit_eV_per_atom": -0.818, "band_gap_with_spin_orbit_eV": 0.0, "states_at_fermi_level_with_spin_orbit_per_eV_per_atom": 0.46, "dimensions_of_bonding": 3, "is_polar": false, "nearest_neighbours_Å": {"Pt–As": 2.63, "Pt–Sb": 2.63, "Sr–Pt": 3.49}, "neighbours": {"Sr": "9 Pt (4 at 3.49, 4 at 3.57 and 1 at 3.83 Å), 6 Sb (2 at 3.50 and 4 at 3.52 Å) and 2 As at 3.50 Å [1 more Sb at 3.96 Å]", "Pt1 and Pt2": "4 Sb at 2.69 Å, 4 Pt at 3.29 Å and 4 Sr at 3.49 Å", "Pt3": "3 Sb (2 at 2.63 and 1 at 2.64 Å), 2 As at 2.63 Å and 5 Sr (4 at 3.57 and 1 at 3.83 Å)", "Sb1": "4 Pt at 2.63 Å and 4 Sr at 3.50 Å", "Sb2": "5 Pt (1 at 2.64 and 4 at 2.69 Å) and 4 Sr at 3.52 Å [1 more Sr at 3.96 Å]", "As": "4 Pt at 2.63 Å and 4 Sr at 3.50 Å [distorted AsPt₄Sr₄ triangular dodecahedron]"}, "lowest_mixture_of_other_formulas": [{"formula": "SrPt4Sb6", "space_group": "C2/c", "share_of_atoms": 0.467, "formation_energy_eV_per_atom": -0.691, "structure_is_by_analogy": true}, {"formula": "SrPtAs", "space_group": "I4_1md", "share_of_atoms": 0.264, "formation_energy_eV_per_atom": -1.164, "structure_is_from": "Alexandria"}, {"formula": "SrPtSb", "space_group": "I4_1md", "share_of_atoms": 0.136, "formation_energy_eV_per_atom": -1.09, "structure_is_from": "Alexandria"}, {"formula": "Sr2Pt8As", "space_group": "Amm2", "share_of_atoms": 0.133, "formation_energy_eV_per_atom": -0.712, "structure_is_by_analogy": true}], "energy_above_that_mixture_meV_per_atom": 26}, "structure": {"cell": {"a": 4.656, "c": 10.427}, "sites": [["Sr", "2g", 0, 0.5, 0.2499], ["Pt", "1a", 0, 0, 0], ["Pt", "1b", 0.5, 0.5, 0], ["Pt", "2g", 0, 0.5, 0.6172], ["Sb", "1c", 0.5, 0.5, 0.5], ["Sb", "2g", 0, 0.5, 0.8699], ["As", "1d", 0, 0, 0.5]], "relaxed_in": "r²SCAN", "before_relaxation": {"source": "a calculated one from the Alexandria database", "space_group": "P-4m2", "cell": {"a": 4.71, "c": 10.419}, "sites": [["Sr", "2g", 0, 0.5, 0.2499], ["Pt", "1a", 0, 0, 0], ["Pt", "1b", 0.5, 0.5, 0], ["Pt", "2g", 0, 0.5, 0.6162], ["Sb", "1c", 0.5, 0.5, 0.5], ["Sb", "2g", 0, 0.5, 0.8703], ["As", "1d", 0, 0, 0.5]]}}, "notes_on_the_results": {"notes": ["The formation energy is relative to fcc Sr (ferromagnetic in r²SCAN, unlike the real metal; the moments lower that metal by about 8 meV per Sr atom), fcc Pt, rhombohedral Sb and black As (not its usual form).", "No lower state came from starting with parallel or opposed spins."]}, "run_times": {"relaxation_and_ground_state": ["The learned potential PET-MAD, first guess at the structure, which DFT may not use (10 atoms): 13 s on 4 vCPUs (AMD EPYC).", "Our DFT code, r²SCAN single point, 8 runs: from 15 s (10 atoms, 144 k-points, light settings) to 70 s (20 atoms, 72 k-points, spin-polarised, light settings) on 4 vCPUs, summing to 4.3 min.", "Our DFT code, r²SCAN single point, 2 runs (20 atoms, 72 k-points, spin-polarised, light settings): 25 to 27 s each on 16 vCPUs (AMD EPYC).", "Our DFT code, r²SCAN relaxation (10 atoms, 192 k-points, 5 steps): 15 s on 16 vCPUs (AMD EPYC).", "Our DFT code, r²SCAN single point with band energies (10 atoms, 196 k-points, bands at 121 k-points): 16 s on 16 vCPUs (AMD EPYC).", "Our DFT code, r²SCAN single point with density of states (10 atoms, 147 k-points, 1,176-point k-mesh for the density of states): 15 s on 16 vCPUs (AMD EPYC).", "Our DFT code, r²SCAN+SOC single point with density of states (10 atoms, 147 k-points, 1,176-point k-mesh for the density of states): 44 s on 16 vCPUs (AMD EPYC).", "Together these used 56 vCPU-minutes."]}}